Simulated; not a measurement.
{"material": "amorphous As₃₇Se₆₃", "family": "infrared chalcogenide glasses", "design": {"base": "Se", "second": "As", "second_percent": 37, "third": null, "third_percent": 0, "fourth": null, "fourth_percent": 0}, "nominal_atomic_percent": {"As": 37.0, "Se": 63.0}, "method": "One cell of this glass, which learned potentials quenched from the melt and DFT then relaxed. One cell's values scatter about the glass's. The melts were cooled under a load, which was chosen to bring six trial glasses near their measured densities. So fast a quench leaves more disorder than a real glass has, and the composition may really crystallise or unmix. VASP then calculated the cells in r²SCAN+rVV10 at one k-point, without spin. A cell counts as relaxed if no force is over 0.15 eV/Å. A learned potential proposes how the ions follow a strain or a field, and directions in which it slides are pinned. That can leave one cell's modulus a fifth too high. The moduli are Voigt's averages, an upper bound. Neighbours are counted within 0.4 Å of the sum of their covalent radii but not across four-membered rings, and their means are over the atoms. The mean bond length averages each kind of bond's median. The formation energy is from the elements' crystals and molecules, whose runs had their own cutoff and k-meshes, with no correction. The electrons' responses are plain r²SCAN's. The spectrum is of independent electrons on a finer mesh, with the empty bands raised by HSE06's shift. Tauc's line is fitted where α is 100,000 to 400,000 per cm. The index is at 1550 nm, from that spectrum alone. The index leaves out the defects' absorption, below the Tauc gap or under 0.25 eV in r²SCAN. A nearly gapless cell's index can be a fifth from the others'.", "check_against_measurements": {"summary": "Against measurements on chalcogenide films and glasses, this method's mean error, and its root-mean-square error in a change, were: density 3% low and 4% (32 cases, and 1 with no value); Young's modulus 14% low and 20% (32 cases); index 7% high and 11% (18 cases); dielectric constant κ 4% high and 24% (8 cases, and 2 with no value); Tauc gap 22% low and 29% (27 cases). Over amorphous materials of all sorts, they were 1% high and 2% for 50 bond lengths, and 1% high and 13% for 53 coordination numbers. Between like materials the Tauc gap did no better than predicting no change. There were too few cases to judge dielectric constant κ. No formation energy or thermal conductivity was compared.", "properties": {"density": {"bar": "met", "least_change_taken_as_resolved": "10%"}, "Young's modulus": {"bar": "missed, with an error in a change of 20%, against a bar of 13% and 44% for predicting no change", "least_change_taken_as_resolved": "22%"}, "refractive index": {"bar": "missed, with an error in a change of 11%, against a bar of 3.5% and 22% for predicting no change", "least_change_taken_as_resolved": "13%"}, "mean bond length": {"bar": "missed, with an error in a change of 2.7% among films, against a bar of 2% and 22% for predicting no change", "least_change_taken_as_resolved": "4%"}, "mean coordination number": {"bar": "missed, with an error in a change of 13% (15% among films), against a bar of 10% and 69% for predicting no change", "least_change_taken_as_resolved": "17%"}}, "failed": {"Tauc gap, between like materials": "an error in a change of 29%, against a bar of 9% and 24% for predicting no change"}}, "atoms_in_the_cell": {"As": 38, "Se": 64}, "density_g_per_cm3": 4.355, "youngs_modulus_gpa": 14.213, "mean_coordination": 2.373, "mean_bond_length_angstrom": 2.421, "formation_energy_ev_per_atom": -0.024, "static_dielectric_constant": 9.784, "refractive_index": 2.783, "tauc_gap_ev": 1.579, "bulk_modulus_gpa": 13.114, "shear_modulus_gpa": 5.386, "electronic_dielectric_constant": 7.783, "hse06_gap_between_levels_at_gamma_ev": 0.921, "failures": [], "structure_from_the_learned_potential": {"cubic_cell_side_angstrom": 14.381, "positions_angstrom": {"As": [[0.77, 7.992, 5.555], [1.7, 2.168, 5.452], [13.612, 0.719, 12.369], [7.708, 12.133, 3.433], [6.821, 1.041, 10.554], [5.532, 9.205, 10.885], [0.827, 6.477, 12.849], [10.697, 13.916, 1.444], [3.176, 8.763, 13.06], [2.501, 0.938, 13.031], [8.347, 5.973, 7.932], [10.036, 4.182, 10.378], [13.853, 0.331, 7.946], [9.451, 2.026, 13.451], [4.519, 3.223, 11.338], [7.928, 8.084, 13.267], [8.956, 7.817, 10.973], [6.052, 6.049, 0.885], [1.53, 11.432, 3.006], [6.781, 3.623, 0.86], [9.313, 13.994, 8.366], [9.786, 10.48, 5.302], [12.829, 9.784, 7.558], [12.184, 10.166, 13.988], [3.865, 2.473, 7.878], [4.634, 11.49, 10.534], [9.578, 11.269, 11.693], [14.377, 5.507, 9.592], [4.851, 12.672, 1.604], [3.729, 4.045, 2.534], [9.699, 2.965, 2.191], [11.755, 6.036, 0.007], [6.153, 0.154, 6.54], [1.568, 11.868, 9.017], [12.266, 12.18, 7.895], [3.287, 8.422, 3.033], [4.389, 13.049, 4.049], [6.138, 7.981, 5.706]], "Se": [[2.716, 7.003, 11.447], [9.686, 8.025, 5.361], [1.061, 7.448, 3.233], [0.512, 2.535, 7.498], [0.555, 9.662, 8.684], [7.281, 13.313, 9.497], [12.691, 4.626, 1.781], [8.519, 0.155, 6.133], [2.889, 11.449, 0.99], [13.801, 5.963, 5.914], [5.453, 0.806, 4.281], [9.719, 5.11, 13.718], [1.015, 13.088, 7.006], [12.311, 9.139, 1.784], [0.913, 8.648, 13.926], [7.713, 4.65, 9.876], [6.091, 6.031, 7.158], [12.878, 6.503, 7.998], [13.377, 6.856, 11.287], [12.846, 13.007, 2.182], [13.45, 3.178, 12.315], [9.06, 4.088, 6.589], [0.384, 3.556, 4.003], [11.036, 4.533, 3.413], [10.744, 3.44, 8.104], [13.016, 11.683, 10.439], [3.304, 3.875, 5.987], [6.292, 6.337, 12.888], [9.957, 1.853, 11.068], [8.565, 14.079, 13.556], [9.696, 10.89, 2.918], [11.811, 12.935, 5.41], [1.262, 0.221, 11.101], [2.702, 10.861, 11.859], [2.955, 10.254, 4.587], [2.464, 3.315, 12.553], [6.247, 2.338, 7.519], [9.892, 10.886, 14.087], [7.578, 3.589, 3.134], [10.148, 0.855, 3.369], [4.306, 6.875, 4.592], [10.815, 9.322, 10.967], [2.088, 13.66, 3.665], [3.67, 5.832, 0.884], [6.412, 0.235, 12.824], [12.655, 0.704, 5.911], [10.581, 7.624, 1.337], [13.152, 3.388, 10.01], [6.322, 10.792, 2.0], [3.819, 4.372, 9.332], [13.498, 12.144, 0.096], [0.495, 0.868, 0.021], [11.308, 12.968, 11.36], [4.743, 2.398, 1.117], [9.936, 11.649, 8.322], [4.38, 0.922, 10.499], [7.46, 11.021, 5.584], [7.832, 7.455, 4.071], [13.462, 9.715, 5.233], [3.789, 11.181, 8.295], [11.563, 1.381, 0.065], [1.589, 3.086, 2.047], [7.498, 9.116, 9.518], [6.489, 10.001, 12.93]]}}, "structure_relaxed_by_dft": {"cubic_cell_side_angstrom": 14.443, "positions_angstrom": {"As": [[0.611, 8.042, 5.624], [1.872, 2.217, 5.371], [13.645, 0.809, 12.504], [7.623, 12.087, 3.754], [6.805, 0.89, 10.633], [5.574, 9.111, 10.85], [0.716, 6.473, 13.029], [10.516, 14.23, 1.498], [3.157, 8.752, 13.075], [2.476, 0.937, 13.228], [8.489, 5.765, 7.605], [10.273, 4.168, 10.21], [14.071, 0.267, 7.751], [9.489, 2.129, 13.358], [4.604, 3.098, 11.462], [8.068, 7.752, 13.03], [9.056, 7.702, 10.725], [6.197, 6.245, 0.637], [1.477, 11.619, 3.081], [6.985, 3.867, 0.935], [9.325, 14.038, 8.46], [9.68, 9.957, 5.478], [12.863, 9.775, 7.8], [12.054, 10.523, 14.383], [3.937, 2.455, 7.975], [4.671, 11.45, 10.633], [9.539, 11.209, 11.91], [0.09, 5.534, 9.654], [4.87, 12.699, 1.576], [3.919, 4.265, 2.588], [9.76, 3.285, 2.135], [11.842, 6.278, 14.378], [6.183, 0.09, 6.513], [1.633, 11.972, 8.914], [12.406, 12.179, 8.256], [3.217, 8.619, 3.29], [4.35, 13.273, 3.992], [6.013, 7.803, 5.814]], "Se": [[2.61, 6.875, 11.596], [9.236, 7.627, 4.855], [0.972, 7.656, 3.264], [0.563, 2.466, 7.381], [0.646, 9.735, 8.699], [7.317, 13.24, 9.549], [12.896, 4.719, 1.527], [8.588, 0.05, 6.185], [2.871, 11.462, 1.071], [13.872, 5.919, 5.98], [5.509, 0.906, 4.299], [9.893, 5.219, 13.63], [1.21, 13.141, 6.811], [12.259, 9.189, 1.95], [0.938, 8.678, 14.041], [7.941, 4.584, 9.704], [6.369, 5.513, 6.51], [13.029, 6.56, 8.083], [13.366, 6.725, 11.36], [12.801, 13.736, 2.605], [13.434, 3.251, 12.328], [9.301, 3.799, 6.468], [0.519, 3.564, 3.915], [11.428, 4.531, 3.334], [11.085, 3.441, 7.977], [13.063, 11.776, 10.6], [3.383, 3.93, 6.12], [6.343, 6.101, 12.671], [10.115, 1.874, 11.048], [8.768, 14.207, 13.505], [9.723, 10.979, 3.267], [11.896, 13.125, 4.828], [1.25, 0.255, 11.279], [2.66, 10.802, 11.831], [2.795, 10.487, 4.779], [2.577, 3.312, 12.725], [6.333, 2.219, 7.618], [9.709, 10.961, 14.352], [7.804, 4.187, 3.187], [9.564, 1.084, 3.216], [3.834, 7.079, 5.034], [10.813, 9.313, 11.185], [2.054, 13.897, 3.547], [3.839, 6.09, 0.974], [6.516, 0.101, 12.923], [12.562, 0.647, 5.832], [10.599, 7.633, 1.445], [13.39, 3.316, 9.979], [6.254, 10.807, 2.238], [3.973, 4.325, 9.454], [13.423, 12.334, 0.693], [0.424, 1.005, 0.118], [11.317, 12.912, 11.644], [4.984, 2.62, 1.204], [10.072, 11.734, 8.299], [4.368, 0.802, 10.619], [7.456, 10.833, 5.829], [7.227, 7.798, 3.702], [13.218, 9.644, 5.392], [3.865, 11.271, 8.331], [11.534, 1.578, 0.178], [1.828, 3.234, 1.996], [7.505, 8.967, 9.372], [6.651, 9.766, 12.858]]}}, "run_times": ["melt and quench on a learned NEP in LAMMPS, and an anneal on PET-MAD-S 1.6, 6 runs (98 to 102 atoms): 1,052 to 1,297 s each on 4 vCPUs (AMD EPYC).", "r²SCAN+rVV10 relaxation in VASP, 6 runs (98 to 102 atoms): 506 to 2,327 s each on 16 vCPUs (AMD EPYC, Intel Xeon).", "r²SCAN response to a field in VASP, 4 runs (98 to 102 atoms): 880 to 3,497 s each on 16 vCPUs (AMD EPYC, Intel Xeon).", "r²SCAN+rVV10 force constants in VASP, 4 runs (98 to 102 atoms): 329 to 650 s each on 16 vCPUs (AMD EPYC, Intel Xeon).", "r²SCAN+rVV10 elastic constants in VASP, 6 runs (98 to 102 atoms): 625 to 1,636 s each on 16 vCPUs (AMD EPYC, Intel Xeon).", "HSE06 levels in VASP, 4 runs (98 to 102 atoms): 134 to 253 s each on 16 vCPUs (AMD EPYC, Intel Xeon).", "r²SCAN optical spectrum in VASP, 4 runs (98 to 102 atoms): 383 to 492 s each on 16 vCPUs (AMD EPYC, Intel Xeon)."]}